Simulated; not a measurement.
{"formula": "Zr3TiO8", "space_group": "I-42m", "property": "point defect", "of": {"defect": "Eu on Zr's site", "site": ["Zr", "2a", 0, 0, 0]}, "method": {"name": "HSE06 supercell at one k-point, with the atoms held where r²SCAN left them after a search in PBEsol, and corrected for its size", "program": "VASP 6.6.1, with our DFT code for the band gap and the permittivities, and pydefect 0.10.1 for the correction", "known_error": "Levels of a 4f shell weren't checked against measurement, but in r²SCAN Eu's lay 1.1 and 2.9 eV nearer the valence band, in two crystals, than an empirical model of spectra puts them."}, "notes": ["Where Eu has a partly filled d or f shell, its levels are less sure, since its structures and spins are r²SCAN's, and a hybrid too can misplace such a shell. Spin–orbit coupling is left out, though it is strong in the f shell of Eu.", "Each charge's spin was set by Hund's rule. Only the nearest neighbours are listed, so longer bonds may be left out.", "In such a compound of Ti, HSE06's gap may be too wide as well as too narrow, and the levels' depths err with it.", "The remaining notes are on the crystal's structure and ground state.", "In a wide-gap oxide of Ti, V, Nb, Ta, Mo or W, the gap in r²SCAN is typically 0 to 15% below the measured edge of absorption, by our tests."], "caution": "Some of these results are doubtful; see the notes after them.", "values": {"host_band_gap_eV": 5.13, "stable_charges": [0, -1, -2], "further_charges_may_be_stable": true, "transition_levels": [{"charges": "0/-1", "above_valence_band_eV": null, "below_conduction_band_eV": null}, {"charges": "-1/-2", "above_valence_band_eV": 4.43, "below_conduction_band_eV": 0.7}]}, "structure": {"cell": {"a": 5.041, "c": 10.462}, "sites": [["Zr", "2a", 0, 0, 0], ["Zr", "4d", 0, 0.5, 0.25], ["Ti", "2b", 0, 0, 0.5], ["O", "8i", 0.2073, 0.2073, 0.1572], ["O", "8i", 0.2222, 0.2222, 0.4085]], "relaxed_in": "r²SCAN", "starting_structure": "a calculated one from the Materials Project"}, "ground_state": {"method": "r²SCAN", "program": "our DFT code", "energy_above_hull_meV_per_atom": 22, "magnetic_order": "none"}, "notes_on_the_results": {"notes": ["Charges from +1 to −3 were calculated, in a supercell of 60 atoms whose images lie 9.5 Å apart. There, at one mean-value k-point, away from Γ, VASP relaxed 16 defect structures with PBEsol, and then, with r²SCAN, the best at each charge that the defect held. A relaxation stops, often at its first step in the second functional, once it is predicted to gain under 4 meV more in the first or 8 meV in the second, and that gain is counted. One that runs out of steps may have up to 50 meV left. The size correction (after Kumagai and Oba) uses a static permittivity of 18 to 49 by axis. Of two sites it is on the one that is lowest at a charge of −1, by 0.25 eV in PBEsol. Its other charges were started only there, and on another site its levels may differ.", "VASP then ran HSE06 on three of the defect's structures and on the perfect cell, with the atoms held. Those are the states that were stable in r²SCAN or might become so, and the hybrid hasn't tested any other charge. The valence-band top is the perfect cell's highest level, moved by r²SCAN's step from its k-point to the true top, and the gap of 5.1 eV is HSE06's by our DFT code.", "As the Fermi level rises through the gap, the defect's charge goes from 0 to −1, then −2. (0/−1) isn't settled: at a charge of 0, a further hole may well be held like the one before it, but this method can't show by how much. (−1/−2) lies 4.43 eV above the valence-band top and 0.70 eV below the conduction-band bottom. It isn't known whether the defect can turn positive.", "Counting from the valence-band top, the study from r²SCAN's energies, in the same gap, has (0/−1) at 0.11 eV; (−1/−2) at 3.66 eV.", "At a charge of −1, with six unpaired electrons and 99% of the atoms' spin on one Eu, it has 8 O at 2.34 Å, where Zr had 8 O at 2.21 Å. At a charge of −2, with seven unpaired electrons and 96% of the atoms' spin on one Eu, it has 8 O at 2.40 Å, where Zr had 8 O at 2.21 Å.", "In HSE06 some of the charge is in a band at a charge of 0, so that state is left out.", "These further numbers aren't settled. A state at a charge of 0 isn't counted, since some of the charge is in a band. If it is counted, then by HSE06's own states, at 0, −1 and −2, (0/−1) lies 0.12 eV above the valence-band top. The energy of so spread a hole depends on the cell. At its one k-point, the perfect crystal's highest filled level lies 0.12 eV below the valence-band top, and the hole gains up to 0.20 eV by exchange with itself."]}, "run_times": {"this_property": ["Our DFT code, r²SCAN single point (12 atoms, 75 k-points): 4 s on 4 vCPUs (AMD EPYC 9R45).", "Our DFT code, HSE06 single point with band energies (12 atoms, 75 k-points, bands at 6 k-points): 58 s on 16 vCPUs (AMD EPYC).", "Our DFT code, r²SCAN single point with band energies (12 atoms, 147 k-points, bands at 4 k-points): 7 s on 4 vCPUs (AMD EPYC).", "Our DFT code, r²SCAN DFPT Γ-point phonons, permittivity and Born charges with their ground state (12 atoms, 75 k-points, further k-points of its own for the field's response): 16 s on 16 vCPUs (Intel Xeon).", "pydefect, finite-size charge corrections, 17 runs: 2 to 4 s each on 4 vCPUs (AMD EPYC), summing to 42 s.", "Its runs, timed or not, include those on the perfect crystal, and the semilocal search for the defect's structures."]}}